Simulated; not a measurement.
{"material": "amorphous SiO₂/largely crystalline HfO₂ with an oxide layer of 75% Pa and 25% In", "family": "dipole layers between amorphous silica and largely crystalline hafnia", "design": {"dopant": "In", "codopant": "Pa", "share": 75}, "added_cations_1e14_per_cm2": {"In": 1.81, "Pa": 5.44}, "method": "Learned potentials made this structure. NEP89 quenched the two films, and PET-MAD relaxed them, and then, with every mass set to 25 u, melted the middle of the stack at 5000 K, held it at 3200 K for 4.5 ps, cooled it to 1400 K in 9 ps and then to 100 K, and relaxed it. r²SCAN at 500 eV (PAW, Γ point, dipole correction) then relaxed it for up to 12 steps, towards 0.12 eV/Å. Atoms tagged 0 stayed where the potentials put them, and those tagged 2 moved as one body. The undoped stacks' and crystalline oxides' values were calculated beforehand in the DFT code, with the same PAW files. A threshold shift is the vacuum step of a blank, which is the same stack with a layer of HfO₂, less this stack's.", "check_against_measurements": "This method missed its check: for six elements, differences between mean shifts were 0.32 V off, where 0.25 was allowed and predicting no change gives 0.44. That supports a large change's direction, and not its size. The other quantities are unchecked. No measured shift was compared for In. No measured shift was compared for Pa.", "limits": "There is no silicon channel, gate metal or fixed charge, and the layer was put at the interface by hand. The potentials have no explicit long-range electrostatics. PET-MAD's energies favour large dipoles more than r²SCAN's do, so it probably exaggerates differences between layers. The slab's free faces can set its gap. The melt's height is fixed by an assumed volume for each oxide, which the added thickness mostly repeats.", "note": "This is one small glass. Its step scatters from glass to glass by 0.6 to 1.2 V, depending on the layer, so only the mean of many is a prediction. A state's shares are as the DFT code divides it among the atoms, and another division would give other shares.", "zero_of_the_shifts": "The blank only adds HfO₂ to HfO₂, which should shift nothing, yet its vacuum step lies 0.26 ± 0.05 V from that of the stack with no layer, for an unknown cause. So the zero of these shifts is unsure by about that much, and those from the blank were mostly more negative than the measured ones. This layer's mean shift is negative from the blank and positive from the stack with no layer, so the calculation doesn't show which way it moves a threshold.", "threshold_shift_of_all_cells_V": {"mean": -0.176, "standard_error": 0.06, "cells": 127, "mean_from_the_stack_with_no_layer": 0.085}, "r2SCAN": {"vacuum_step_hafnia_less_silica_eV": -0.933, "slab_gap_eV": 2.344, "highest_filled_state_shares": {"O": 0.97, "Si": 0.0, "Hf": 0.03, "In": 0.0, "Pa": 0.0}, "lowest_empty_state_shares": {"O": 0.09, "Si": 0.0, "Hf": 0.0, "In": 0.0, "Pa": 0.91}, "threshold_shift_V": -0.017, "largest_force_left_eV_per_angstrom": 0.201, "dopants": {"In": {"effective_coordination_number": 4.7, "oxygen_bond_angstrom": 2.141, "share_of_its_oxygens_on_Si": 0.5, "share_of_its_oxygens_on_Hf": 0.4}, "Pa": {"effective_coordination_number": 5.37, "oxygen_bond_angstrom": 2.18, "share_of_its_oxygens_on_Si": 0.27, "share_of_its_oxygens_on_Hf": 0.62}}, "Si_O_Si_bridges": 41, "oxygens_on_one_Si": 14, "O_O_bonds": 0}, "structure_from_the_learned_potentials": {"cell_angstrom": [10.5, 10.5, 30.0], "elements": "O O O O Si O O Si O O O Si O O Si O O Si O O O O O O O O O O Si O Si O Si O O Si O Si O O O O Si O Si O O Si O O Si Si Si O O Si O O O O O Si Si O Si Si O Si Si Si O O O O O O O O O O Hf Hf Hf Hf Hf O Hf O O Hf Hf O O O O O O O O Hf O O O Hf Hf O Hf O O Hf Hf O Hf O O Hf O O O O O O Hf O O Hf Hf Hf O O Hf Hf Hf O Hf O O O O O O O O O O O O O O In Pa Pa Pa O O O Pa Pa O O O O O Pa O O In O O O", "tags": "01000010101100001000110010110110011101110110101010101000111111100011011021212121222121112212122222112212122111122221211112211211211122221111122111111111111111111111111111", "positions_angstrom": [[1.927, 1.31, 7.861], [9.53, 7.149, 10.116], [3.949, 4.829, 6.09], [0.362, 1.265, 5.74], [1.901, 1.433, 6.228], [4.692, 8.739, 5.606], [4.898, 10.349, 14.636], [2.369, 4.428, 6.22], [1.496, 1.526, 12.579], [0.579, 6.617, 7.663], [5.913, 6.57, 11.843], [1.731, 0.866, 16.531], [9.398, 4.539, 7.441], [5.057, 4.369, 8.29], [8.849, 8.543, 6.285], [2.846, 0.21, 5.713], [0.613, 9.33, 12.083], [0.757, 1.27, 8.977], [10.086, 7.746, 5.564], [2.122, 8.178, 6.084], [8.707, 5.173, 12.682], [0.128, 5.739, 14.417], [7.41, 8.107, 5.652], [7.438, 3.297, 8.666], [5.613, 3.362, 10.669], [5.612, 6.641, 6.899], [4.814, 7.773, 9.613], [0.266, 8.486, 15.729], [5.364, 5.053, 6.859], [0.503, 3.792, 12.478], [4.451, 2.879, 11.7], [6.166, 9.104, 7.724], [8.04, 3.655, 7.189], [2.958, 3.3, 11.249], [0.501, 5.201, 9.77], [8.7, 8.374, 9.515], [9.86, 1.13, 8.173], [1.613, 9.332, 10.829], [4.623, 1.28, 12.078], [0.751, 2.444, 10.098], [2.357, 2.89, 5.666], [9.078, 9.643, 10.487], [6.101, 7.02, 10.299], [6.804, 4.389, 6.378], [1.435, 2.734, 11.56], [1.598, 4.3, 7.675], [5.42, 9.243, 12.306], [5.981, 8.136, 6.416], [8.935, 8.495, 13.093], [1.528, 5.65, 5.465], [4.578, 10.269, 11.412], [9.491, 1.085, 6.585], [6.221, 4.117, 9.37], [8.904, 10.156, 6.134], [3.611, 9.394, 7.912], [0.962, 7.053, 6.146], [6.96, 2.145, 14.374], [1.602, 7.819, 10.181], [7.194, 8.136, 9.981], [1.125, 10.381, 9.72], [6.71, 5.621, 9.695], [9.509, 9.674, 12.114], [1.905, 8.54, 15.874], [8.875, 8.168, 7.859], [4.966, 9.235, 8.802], [0.256, 5.11, 8.179], [2.294, 7.918, 17.307], [0.504, 6.671, 10.493], [3.306, 9.262, 6.312], [10.313, 5.22, 12.908], [5.133, 10.421, 9.884], [8.444, 2.309, 6.365], [2.49, 6.689, 24.473], [5.786, 1.648, 16.635], [2.486, 1.44, 24.476], [2.219, 2.503, 20.625], [5.988, 9.129, 24.532], [4.608, 6.059, 13.976], [4.235, 1.479, 22.522], [9.352, 3.145, 20.477], [9.488, 5.318, 23.002], [4.238, 2.732, 24.106], [0.739, 7.981, 24.103], [9.215, 7.536, 14.817], [7.737, 7.982, 24.103], [9.948, 8.176, 18.94], [0.728, 3.959, 20.289], [7.321, 2.132, 19.402], [7.737, 1.482, 22.521], [0.738, 2.731, 24.104], [1.702, 0.912, 19.461], [2.488, 9.13, 24.535], [8.211, 8.532, 16.262], [0.74, 4.203, 22.715], [0.734, 1.48, 22.52], [2.488, 3.881, 24.533], [9.487, 6.686, 24.474], [7.735, 6.731, 22.519], [0.705, 0.128, 17.61], [9.359, 9.464, 17.585], [5.986, 6.688, 24.473], [9.488, 3.877, 24.527], [4.284, 5.685, 16.72], [2.49, 0.068, 23.007], [9.27, 1.708, 18.941], [5.988, 1.439, 24.476], [5.988, 5.318, 23.003], [0.618, 2.663, 18.722], [9.68, 5.54, 20.876], [0.32, 7.142, 20.312], [6.09, 0.412, 19.145], [7.738, 9.455, 22.716], [5.988, 0.068, 23.006], [9.488, 9.126, 24.527], [5.988, 3.88, 24.53], [4.016, 3.428, 20.704], [4.236, 6.729, 22.517], [9.241, 3.216, 15.003], [5.817, 10.122, 20.91], [0.624, 6.329, 12.056], [4.465, 9.82, 18.766], [4.238, 4.202, 22.716], [4.238, 7.98, 24.104], [3.867, 3.182, 15.561], [2.816, 1.494, 17.592], [7.738, 2.732, 24.104], [5.121, 1.804, 14.579], [7.645, 2.666, 16.262], [4.238, 9.453, 22.717], [3.661, 4.247, 18.867], [4.464, 2.952, 17.539], [4.119, 8.915, 20.45], [9.49, 0.068, 23.004], [0.742, 9.454, 22.717], [2.488, 5.317, 23.003], [7.737, 4.204, 22.715], [2.753, 7.65, 14.782], [7.436, 6.257, 18.758], [2.543, 4.989, 20.965], [7.078, 7.017, 14.397], [4.771, 2.044, 19.399], [9.488, 1.436, 24.476], [0.737, 6.729, 22.519], [2.256, 7.749, 20.191], [3.083, 9.693, 11.366], [7.908, 10.122, 18.753], [2.325, 10.103, 15.675], [4.714, 7.215, 19.412], [2.655, 10.306, 20.846], [10.252, 4.431, 16.342], [7.603, 4.32, 19.666], [3.043, 5.279, 15.083], [6.769, 6.36, 16.807], [6.7, 4.582, 15.273], [6.278, 4.021, 17.715], [5.408, 7.984, 16.217], [3.047, 6.375, 18.598], [5.097, 8.363, 14.25], [1.712, 5.001, 16.55], [5.84, 4.539, 20.835], [10.356, 0.436, 20.036], [0.901, 5.645, 19.045], [1.088, 1.977, 15.583], [6.636, 5.154, 13.314], [8.784, 1.167, 16.966], [4.839, 3.506, 13.139], [10.365, 1.782, 13.918], [9.191, 0.601, 12.768], [8.858, 3.704, 17.8], [8.809, 6.03, 16.259]]}, "structure_after_r2SCAN": {"cell_angstrom": [10.5, 10.5, 30.0], "elements": "O O O O Si O O Si O O O Si O O Si O O Si O O O O O O O O O O Si O Si O Si O O Si O Si O O O O Si O Si O O Si O O Si Si Si O O Si O O O O O Si Si O Si Si O Si Si Si O O O O O O O O O O Hf Hf Hf Hf Hf O Hf O O Hf Hf O O O O O O O O Hf O O O Hf Hf O Hf O O Hf Hf O Hf O O Hf O O O O O O Hf O O Hf Hf Hf O O Hf Hf Hf O Hf O O O O O O O O O O O O O O In Pa Pa Pa O O O Pa Pa O O O O O Pa O O In O O O", "tags": "01000010101100001000110010110110011101110110101010101000111111100011011021212121222121112212122222112212122111122221211112211211211122221111122111111111111111111111111111", "positions_angstrom": [[1.927, 1.31, 7.861], [9.472, 7.135, 10.128], [3.949, 4.829, 6.09], [0.362, 1.265, 5.74], [1.901, 1.433, 6.228], [4.692, 8.739, 5.606], [4.867, 10.471, 14.759], [2.369, 4.428, 6.22], [1.541, 1.57, 12.515], [0.579, 6.617, 7.663], [5.866, 6.628, 11.854], [1.587, 0.933, 16.498], [9.398, 4.539, 7.441], [5.057, 4.369, 8.29], [8.849, 8.543, 6.285], [2.846, 0.21, 5.713], [0.534, 9.356, 12.07], [0.757, 1.27, 8.977], [10.086, 7.746, 5.564], [2.122, 8.178, 6.084], [8.689, 5.272, 12.899], [0.424, 5.564, 14.421], [7.41, 8.107, 5.652], [7.438, 3.297, 8.666], [5.599, 3.344, 10.644], [5.612, 6.641, 6.899], [4.798, 7.766, 9.597], [0.434, 8.605, 14.989], [5.364, 5.053, 6.859], [0.384, 3.769, 12.36], [4.423, 2.907, 11.676], [6.166, 9.104, 7.724], [8.04, 3.655, 7.189], [2.944, 3.393, 11.219], [0.481, 5.212, 9.769], [8.679, 8.374, 9.501], [9.86, 1.13, 8.173], [1.565, 9.332, 10.84], [4.493, 1.315, 12.028], [0.758, 2.475, 10.047], [2.357, 2.89, 5.666], [9.051, 9.665, 10.426], [6.079, 7.03, 10.294], [6.804, 4.389, 6.378], [1.434, 2.78, 11.5], [1.598, 4.3, 7.675], [5.4, 9.343, 12.362], [5.981, 8.136, 6.416], [8.754, 8.593, 13.026], [1.528, 5.65, 5.465], [4.518, 10.293, 11.414], [9.491, 1.085, 6.585], [6.218, 4.111, 9.368], [8.904, 10.156, 6.134], [3.611, 9.394, 7.912], [0.962, 7.053, 6.146], [6.748, 2.063, 14.268], [1.545, 7.818, 10.198], [7.17, 8.141, 9.974], [1.114, 10.389, 9.723], [6.688, 5.612, 9.737], [9.431, 9.72, 12.061], [1.94, 8.715, 15.521], [8.875, 8.168, 7.859], [4.966, 9.235, 8.802], [0.256, 5.11, 8.179], [2.069, 7.736, 16.822], [0.449, 6.671, 10.508], [3.306, 9.262, 6.312], [10.318, 5.198, 12.96], [5.112, 10.412, 9.894], [8.444, 2.309, 6.365], [1.846, 7.158, 24.417], [5.514, 2.134, 16.689], [1.842, 1.908, 24.42], [1.59, 2.904, 20.551], [5.343, 9.598, 24.476], [4.634, 6.085, 14.102], [3.59, 1.948, 22.466], [8.863, 3.498, 20.436], [8.844, 5.786, 22.946], [3.594, 3.201, 24.05], [0.095, 8.45, 24.048], [9.168, 7.745, 14.814], [7.092, 8.45, 24.047], [9.295, 8.628, 19.198], [0.177, 4.373, 20.193], [6.724, 2.6, 19.557], [7.093, 1.95, 22.465], [0.094, 3.2, 24.048], [1.238, 1.338, 19.289], [1.844, 9.598, 24.479], [8.413, 8.901, 16.195], [0.095, 4.672, 22.66], [0.09, 1.949, 22.464], [1.844, 4.349, 24.477], [8.842, 7.154, 24.418], [7.091, 7.2, 22.463], [0.581, 0.128, 17.534], [9.031, 9.947, 17.766], [5.342, 7.157, 24.418], [8.844, 4.346, 24.471], [4.02, 5.719, 16.772], [1.846, 0.536, 22.951], [8.586, 2.161, 18.88], [5.343, 1.908, 24.42], [5.343, 5.787, 22.947], [0.046, 3.168, 18.499], [9.108, 5.901, 20.83], [-0.182, 7.496, 20.3], [5.507, 0.861, 19.09], [7.093, 9.923, 22.66], [5.344, 0.537, 22.95], [8.844, 9.594, 24.471], [5.344, 4.348, 24.474], [3.415, 3.742, 20.708], [3.591, 7.198, 22.461], [9.244, 3.323, 14.92], [5.218, 10.567, 20.857], [0.546, 6.338, 12.071], [3.954, 10.16, 18.691], [3.593, 4.671, 22.66], [3.593, 8.449, 24.048], [3.579, 3.455, 15.441], [2.455, 1.834, 17.563], [7.094, 3.201, 24.048], [4.887, 1.94, 14.688], [7.631, 2.719, 15.907], [3.594, 9.921, 22.661], [3.046, 4.537, 18.888], [4.079, 3.516, 17.46], [3.54, 9.328, 20.395], [8.845, 0.536, 22.948], [0.097, 9.923, 22.661], [1.844, 5.786, 22.948], [7.093, 4.673, 22.659], [2.995, 7.982, 14.5], [7.322, 6.49, 18.767], [1.924, 5.448, 20.895], [7.054, 7.014, 14.43], [4.23, 2.456, 19.378], [8.844, 1.904, 24.42], [0.093, 7.197, 22.463], [1.703, 8.176, 19.966], [3.049, 9.66, 11.355], [7.39, 10.735, 18.676], [2.415, 10.247, 15.749], [4.142, 7.543, 19.509], [2.051, 10.739, 20.743], [10.11, 4.449, 16.576], [7.04, 4.718, 19.955], [2.786, 5.581, 15.122], [6.718, 6.198, 16.85], [6.599, 4.553, 15.336], [5.758, 4.614, 18.085], [5.522, 7.979, 16.268], [2.585, 6.635, 18.62], [5.225, 8.499, 14.326], [1.59, 5.025, 16.676], [5.175, 4.98, 20.858], [9.839, 0.821, 19.641], [0.364, 6.05, 18.941], [0.923, 1.926, 15.468], [6.522, 5.244, 13.326], [8.699, 1.382, 16.916], [4.848, 3.554, 13.094], [10.352, 1.827, 13.769], [9.138, 0.691, 12.638], [8.181, 3.935, 17.608], [8.848, 6.186, 16.198]]}, "run_times": ["melt and quench of 2 cells with the learned potential PET-MAD, 64 runs (170 atoms): 4,447 to 6,312 s each on 4 vCPUs (AMD EPYC).", "r²SCAN relaxation, 128 runs (170 atoms): 335 to 3,341 s each on 16 vCPUs (AMD EPYC, Intel Xeon).", "HSE06 single point, 4 runs (170 atoms): 583 to 734 s each on 16 vCPUs (AMD EPYC)."]}